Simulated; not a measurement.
{"material": "amorphous SiO₂/largely crystalline HfO₂ with an oxide layer of 50% La and 50% Nb", "family": "dipole layers between amorphous silica and largely crystalline hafnia", "design": {"dopant": "La", "codopant": "Nb", "share": 50}, "added_cations_1e14_per_cm2": {"La": 3.63, "Nb": 3.63}, "method": "Learned potentials made this structure. NEP89 quenched the two films, and PET-MAD relaxed them, and then, with every mass set to 25 u, melted the middle of the stack at 5000 K, held it at 3200 K for 4.5 ps, cooled it to 1400 K in 9 ps and then to 100 K, and relaxed it. r²SCAN at 500 eV (PAW, Γ point, dipole correction) then relaxed it for up to 12 steps, towards 0.12 eV/Å. Atoms tagged 0 stayed where the potentials put them, and those tagged 2 moved as one body. The undoped stacks' and crystalline oxides' values were calculated beforehand in the DFT code, with the same PAW files. A threshold shift is the vacuum step of a blank, which is the same stack with a layer of HfO₂, less this stack's.", "check_against_measurements": "This method missed its check: for six elements, differences between mean shifts were 0.32 V off, where 0.25 was allowed and predicting no change gives 0.44. That supports a large change's direction, and not its size. The other quantities are unchecked. No measured shift was compared for Nb.", "limits": "There is no silicon channel, gate metal or fixed charge, and the layer was put at the interface by hand. The potentials have no explicit long-range electrostatics. PET-MAD's energies favour large dipoles more than r²SCAN's do, so it probably exaggerates differences between layers. The slab's free faces can set its gap. The melt's height is fixed by an assumed volume for each oxide, which the added thickness mostly repeats.", "note": "This is one small glass. Its step scatters from glass to glass by 0.6 to 1.2 V, depending on the layer, so only the mean of many is a prediction. A state's shares are as the DFT code divides it among the atoms, and another division would give other shares.", "zero_of_the_shifts": "The blank only adds HfO₂ to HfO₂, which should shift nothing, yet its vacuum step lies 0.26 ± 0.05 V from that of the stack with no layer, for an unknown cause. So the zero of these shifts is unsure by about that much, and those from the blank were mostly more negative than the measured ones.", "threshold_shift_of_all_cells_V": {"mean": -0.347, "standard_error": 0.067, "cells": 127, "mean_from_the_stack_with_no_layer": -0.077}, "r2SCAN": {"vacuum_step_hafnia_less_silica_eV": -1.133, "slab_gap_eV": 3.38, "highest_filled_state_shares": {"Si": 0.01, "O": 0.94, "Hf": 0.02, "La": 0.02, "Nb": 0.0}, "lowest_empty_state_shares": {"Si": 0.0, "O": 0.33, "Hf": 0.07, "La": 0.04, "Nb": 0.56}, "threshold_shift_V": -0.719, "largest_force_left_eV_per_angstrom": 0.707, "dopants": {"La": {"effective_coordination_number": 5.11, "oxygen_bond_angstrom": 2.43, "share_of_its_oxygens_on_Si": 0.3, "share_of_its_oxygens_on_Hf": 0.75}, "Nb": {"effective_coordination_number": 5.39, "oxygen_bond_angstrom": 1.967, "share_of_its_oxygens_on_Si": 0.29, "share_of_its_oxygens_on_Hf": 0.71}}, "Si_O_Si_bridges": 41, "oxygens_on_one_Si": 13, "O_O_bonds": 0}, "structure_from_the_learned_potentials": {"cell_angstrom": [10.5, 10.5, 29.0], "elements": "Si Si Si O O O O O Si O O O O O O O O O Si O Si O O O Si O O O O O Si O Si O O Si Si O Si Si Si O O O Si O O O Si O O Si O Si Si O O O O O O O O Si O O O Si Si O Si Si Hf O O Hf Hf O Hf O O O O O O Hf O Hf O Hf Hf O O Hf Hf O O O O Hf O O Hf O O O O Hf Hf Hf O Hf O O O O O Hf O O O O O Hf O Hf Hf O Hf O O O Hf O Hf O O O O O Hf O O O O La O Nb O La O O O La O O Nb La O O O O O O O Nb O Nb", "tags": "101000110010010110110100101010110101100011110110011011010001100101011000122122212221121222221212122211121121112211112121112121221111222221211121111111111111111111111111", "positions_angstrom": [[5.841, 9.392, 10.447], [5.356, 6.507, 5.624], [5.5, 1.695, 8.986], [4.18, 5.397, 5.463], [1.628, 4.806, 5.391], [1.114, 8.47, 7.558], [5.201, 2.713, 10.214], [3.669, 8.818, 13.907], [8.049, 5.33, 5.836], [6.78, 2.412, 8.288], [7.978, 9.088, 14.738], [6.089, 2.103, 5.772], [2.906, 4.525, 7.687], [4.589, 9.338, 11.495], [0.042, 10.028, 5.759], [10.282, 5.026, 15.843], [2.479, 5.765, 12.42], [6.75, 5.894, 5.03], [3.015, 5.562, 8.922], [7.16, 9.279, 11.382], [1.043, 8.726, 5.966], [5.618, 8.125, 9.449], [2.514, 9.02, 5.406], [9.442, 9.755, 8.092], [0.846, 2.056, 9.065], [4.476, 9.098, 7.31], [2.878, 0.834, 14.518], [7.927, 3.803, 6.344], [1.661, 9.798, 12.566], [8.487, 1.21, 6.541], [9.488, 4.006, 10.644], [2.269, 2.096, 9.58], [0.017, 8.71, 8.716], [4.269, 4.871, 14.267], [3.513, 2.834, 5.75], [2.417, 9.881, 14.026], [8.019, 2.805, 13.163], [0.571, 7.324, 5.305], [4.574, 1.642, 6.123], [4.758, 7.742, 8.144], [3.032, 4.452, 13.238], [7.743, 5.606, 14.259], [5.877, 0.272, 9.634], [5.741, 4.98, 11.937], [0.358, 5.767, 5.744], [0.095, 4.802, 11.547], [0.631, 9.331, 10.101], [5.62, 6.753, 7.206], [9.351, 6.058, 8.27], [1.675, 5.782, 9.813], [8.971, 4.965, 9.427], [4.083, 9.208, 5.729], [4.153, 5.065, 9.937], [1.244, 5.925, 11.36], [9.804, 0.37, 6.963], [9.694, 7.389, 9.099], [4.896, 7.964, 5.004], [0.142, 5.61, 7.365], [4.504, 1.344, 7.728], [10.109, 2.704, 9.848], [8.977, 3.258, 14.372], [0.369, 1.413, 7.668], [4.37, 0.25, 5.305], [4.755, 4.027, 11.034], [9.456, 5.36, 5.009], [0.71, 7.373, 11.829], [3.315, 7.041, 8.31], [0.558, 8.994, 11.705], [4.993, 9.014, 13.03], [8.207, 6.273, 7.156], [3.06, 4.377, 6.064], [7.349, 2.369, 6.752], [8.202, 4.885, 19.836], [9.869, 5.055, 23.939], [6.372, 7.862, 23.995], [8.055, 9.704, 19.883], [1.122, 9.013, 23.564], [9.871, 10.305, 23.94], [8.12, 3.762, 23.568], [9.206, 2.842, 16.96], [1.121, 7.543, 22.173], [1.119, 5.019, 21.981], [2.87, 5.055, 23.935], [4.337, 8.552, 18.045], [9.95, 0.834, 20.388], [2.871, 1.179, 22.465], [9.795, 6.156, 20.298], [8.123, 9.012, 23.568], [6.368, 2.612, 23.996], [6.37, 1.176, 22.47], [1.12, 3.763, 23.563], [8.118, 2.291, 22.182], [5.075, 3.199, 18.947], [2.872, 6.429, 22.465], [9.719, 2.099, 18.761], [4.629, 10.268, 21.982], [6.257, 8.861, 20.028], [2.872, 7.865, 23.99], [4.626, 5.019, 21.983], [4.621, 3.763, 23.565], [0.592, 0.522, 18.05], [8.14, 0.636, 18.467], [1.099, 9.983, 19.824], [8.121, 7.542, 22.179], [8.238, 1.178, 12.972], [1.094, 6.054, 18.424], [8.12, 5.016, 21.985], [4.54, 5.046, 16.449], [9.854, 7.259, 18.4], [3.129, 2.346, 18.656], [4.623, 7.543, 22.177], [9.868, 1.177, 22.468], [2.818, 8.814, 20.064], [8.532, 5.635, 17.962], [1.322, 8.572, 18.103], [6.429, 5.766, 20.336], [8.12, 10.267, 21.985], [8.39, 4.42, 16.064], [6.37, 5.053, 23.942], [6.321, 1.029, 16.696], [6.278, 4.03, 16.292], [2.907, 3.724, 20.108], [1.119, 10.268, 21.981], [0.249, 9.689, 16.463], [9.874, 7.864, 23.991], [4.561, 9.85, 19.853], [4.624, 9.013, 23.566], [1.118, 2.292, 22.174], [1.097, 4.676, 19.842], [8.087, 8.409, 18.192], [6.298, 0.89, 20.248], [2.976, 6.253, 20.209], [6.372, 6.426, 22.469], [4.621, 2.293, 22.176], [9.87, 6.428, 22.467], [6.371, 10.303, 23.944], [2.872, 10.305, 23.934], [1.839, 4.056, 14.187], [2.869, 2.615, 23.989], [1.159, 3.039, 18.405], [4.625, 4.918, 19.941], [2.696, 0.936, 20.208], [9.871, 2.614, 23.992], [9.874, 3.632, 20.102], [3.658, 3.458, 12.132], [1.099, 6.536, 15.092], [4.557, 5.92, 18.243], [6.059, 5.828, 13.701], [6.476, 3.01, 13.564], [0.689, 2.635, 15.58], [9.642, 9.304, 12.394], [5.651, 6.596, 15.565], [1.564, 9.036, 15.139], [5.061, 1.897, 14.96], [8.391, 3.472, 11.692], [4.506, 0.789, 18.391], [7.959, 9.859, 13.085], [6.532, 8.57, 16.584], [2.879, 6.578, 16.579], [5.884, 10.215, 13.668], [5.833, 7.598, 13.087], [10.284, 0.608, 15.298], [7.655, 3.09, 19.045], [9.919, 8.768, 19.89], [9.991, 7.819, 16.419], [2.914, 7.366, 18.422], [3.503, 3.22, 16.728], [6.392, 1.716, 18.46]]}, "structure_after_r2SCAN": {"cell_angstrom": [10.5, 10.5, 29.0], "elements": "Si Si Si O O O O O Si O O O O O O O O O Si O Si O O O Si O O O O O Si O Si O O Si Si O Si Si Si O O O Si O O O Si O O Si O Si Si O O O O O O O O Si O O O Si Si O Si Si Hf O O Hf Hf O Hf O O O O O O Hf O Hf O Hf Hf O O Hf Hf O O O O Hf O O Hf O O O O Hf Hf Hf O Hf O O O O O Hf O O O O O Hf O Hf Hf O Hf O O O Hf O Hf O O O O O Hf O O O O La O Nb O La O O O La O O Nb La O O O O O O O Nb O Nb", "tags": "101000110010010110110100101010110101100011110110011011010001100101011000122122212221121222221212122211121121112211112121112121221111222221211121111111111111111111111111", "positions_angstrom": [[5.782, 9.35, 10.511], [5.356, 6.507, 5.624], [5.519, 1.64, 8.973], [4.18, 5.397, 5.463], [1.628, 4.806, 5.391], [1.114, 8.47, 7.558], [5.156, 2.664, 10.15], [3.466, 8.802, 13.947], [8.049, 5.33, 5.836], [6.78, 2.412, 8.288], [7.864, 8.792, 14.835], [6.089, 2.103, 5.772], [2.906, 4.525, 7.687], [4.474, 9.321, 11.51], [0.042, 10.028, 5.759], [9.906, 4.399, 15.621], [2.249, 5.525, 12.318], [6.75, 5.894, 5.03], [2.955, 5.567, 8.901], [7.036, 9.141, 11.49], [1.043, 8.726, 5.966], [5.573, 8.107, 9.476], [2.514, 9.02, 5.406], [9.442, 9.755, 8.092], [0.808, 2.138, 9.025], [4.476, 9.098, 7.31], [2.28, 0.559, 14.669], [7.927, 3.803, 6.344], [1.492, 9.697, 12.513], [8.487, 1.21, 6.541], [9.301, 3.945, 10.533], [2.233, 2.349, 9.484], [0.017, 8.71, 8.716], [3.907, 4.515, 14.067], [3.513, 2.834, 5.75], [2.027, 9.602, 14.057], [7.674, 2.549, 12.767], [0.571, 7.324, 5.305], [4.574, 1.642, 6.123], [4.758, 7.742, 8.144], [2.708, 4.126, 13.015], [7.398, 5.343, 14.157], [5.843, 0.225, 9.676], [5.501, 4.822, 11.937], [0.358, 5.767, 5.744], [-0.132, 4.769, 11.466], [0.601, 9.313, 10.096], [5.62, 6.753, 7.206], [9.351, 6.058, 8.27], [1.558, 5.738, 9.715], [8.879, 4.931, 9.324], [4.083, 9.208, 5.729], [4.047, 5.041, 9.935], [1.074, 5.825, 11.239], [9.804, 0.37, 6.963], [9.697, 7.38, 9.102], [4.896, 7.964, 5.004], [0.142, 5.61, 7.365], [4.504, 1.344, 7.728], [10.021, 2.664, 9.811], [8.636, 2.941, 13.988], [0.369, 1.413, 7.668], [4.37, 0.25, 5.305], [4.576, 3.904, 10.96], [9.456, 5.36, 5.009], [0.64, 7.271, 11.76], [3.315, 7.041, 8.31], [0.421, 8.874, 11.655], [4.81, 8.895, 13.039], [8.207, 6.273, 7.156], [3.06, 4.377, 6.064], [7.349, 2.369, 6.752], [7.636, 4.263, 19.432], [9.265, 4.318, 23.52], [5.768, 7.125, 23.576], [7.562, 9.106, 19.434], [0.519, 8.276, 23.145], [9.267, 9.568, 23.522], [7.516, 3.025, 23.149], [8.632, 2.214, 16.502], [0.517, 6.806, 21.754], [0.515, 4.282, 21.562], [2.266, 4.318, 23.516], [3.607, 8.04, 17.632], [9.319, 0.148, 19.936], [2.267, 0.442, 22.046], [9.243, 5.478, 19.89], [7.519, 8.275, 23.149], [5.764, 1.875, 23.577], [5.766, 0.439, 22.051], [0.516, 3.026, 23.144], [7.514, 1.554, 21.763], [4.522, 2.623, 18.568], [2.268, 5.692, 22.046], [9.118, 1.46, 18.275], [4.025, 9.531, 21.564], [5.708, 8.325, 19.22], [2.268, 7.128, 23.572], [4.022, 4.282, 21.564], [4.017, 3.026, 23.146], [-0.239, -0.189, 17.495], [7.507, 0.039, 18.043], [0.473, 9.326, 19.362], [7.518, 6.805, 21.76], [7.945, 0.975, 12.438], [0.586, 5.421, 18.048], [7.516, 4.279, 21.566], [3.999, 4.638, 16.183], [9.351, 6.654, 17.99], [2.57, 1.746, 18.193], [4.02, 6.806, 21.758], [9.265, 0.44, 22.049], [2.207, 8.131, 19.701], [8.0, 5.057, 17.582], [0.687, 7.938, 17.754], [5.844, 5.118, 19.936], [7.516, 9.53, 21.566], [7.958, 3.936, 15.74], [5.766, 4.316, 23.523], [5.737, 0.65, 16.349], [5.788, 3.669, 15.873], [2.32, 3.054, 19.677], [0.515, 9.531, 21.562], [-0.726, 9.114, 15.872], [9.27, 7.127, 23.572], [3.922, 9.232, 19.39], [4.021, 8.276, 23.147], [0.515, 1.555, 21.755], [0.514, 4.001, 19.428], [7.78, 7.981, 17.651], [5.691, 0.265, 19.894], [2.333, 5.566, 19.872], [5.768, 5.689, 22.05], [4.018, 1.556, 21.757], [9.266, 5.691, 22.048], [5.767, 9.566, 23.525], [2.268, 9.568, 23.515], [1.48, 3.581, 13.829], [2.265, 1.878, 23.57], [0.592, 2.326, 17.94], [4.017, 4.298, 19.557], [2.082, 0.242, 19.729], [9.267, 1.877, 23.574], [9.298, 2.972, 19.646], [3.418, 3.21, 11.909], [0.58, 5.986, 14.694], [3.966, 5.466, 17.983], [5.699, 5.649, 13.677], [6.14, 2.634, 13.208], [0.216, 2.115, 15.154], [9.463, 9.031, 12.282], [5.14, 6.295, 15.454], [1.014, 8.646, 14.895], [4.647, 1.653, 14.616], [8.089, 3.409, 11.419], [3.935, 0.194, 17.982], [7.95, 9.744, 13.163], [5.897, 8.334, 16.382], [2.34, 6.021, 16.203], [5.793, 9.966, 13.767], [5.529, 7.43, 13.069], [9.561, 0.061, 14.527], [7.093, 2.5, 18.625], [9.354, 8.075, 19.588], [9.56, 7.085, 15.976], [2.266, 6.767, 18.101], [3.005, 2.827, 16.429], [5.808, 1.148, 18.146]]}, "run_times": ["melt and quench of 2 cells with the learned potential PET-MAD, 64 runs (168 atoms): 2,417 to 5,120 s each on 4 vCPUs (AMD EPYC, Intel Xeon).", "r²SCAN relaxation, 127 runs (168 atoms): 125 to 1,059 s each on 16 vCPUs (AMD EPYC, Intel Xeon).", "HSE06 single point, 4 runs (168 atoms): 414 to 1,059 s each on 16 vCPUs (AMD EPYC, Intel Xeon)."]}